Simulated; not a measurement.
{"film": "amorphous In–Ga–Zn oxide (In:Ga:Zn = 1:1:4)", "defect": "one H in an oxygen vacancy", "method": "Plane-wave PAW DFT in VASP 6.6.1, with the potentials In_d, Ga_d_GW, Zn, O and H, at 450 eV, in a periodic amorphous cell of about 72 metal atoms, made self-consistent at the one k-point (¼, ¼, ¼). Each run begins with a rough one in PBEsol, which in a charged cell gives a BRMIX warning, as it starts from neutral atoms. Every run is a single point at a structure that r²SCAN relaxed in our DFT code, in a cell that a learned potential had quenched. A defect's structure is a minimum from a search about one site. It needn't be the lowest there, nor its charge the stable one. The cell has one defect for about 100 O, and a uniform background cancels any charge. Its O are matched to the perfect film's by the least movement, which also names any vacant site, and a distance from the defect is from the nearest of that site and its H. r²SCAN and LAK are meta-GGAs, and HSE06 is a screened hybrid. A hyperfine coupling, as ESR or ENDOR sees it, is between the cell's one unpaired electron and a nucleus, with the atoms at rest, scalar relativity and no spin–orbit coupling. It has an isotropic (Fermi contact) part and a dipolar one, and its principal values include both. The core's polarisation is included for O, and left out for the metals. The nuclear g-factors are 5.586 for ¹H, −0.758 for ¹⁷O, 1.231 for ¹¹⁵In, 1.344 for ⁶⁹Ga and 0.350 for ⁶⁷Zn, from PySCF's table. An atom's spin is that within its own sphere, so the atoms' spins add up to less than one, and H's small sphere holds only about 37% of a neutral H atom's. The spread is the share of the atoms over which the spin lies, by the participation ratio of their spins' sizes. The pattern's standard deviation is that in field of all the ESR lines together, resolved splittings included, from the couplings of all the cell's In, Ga and H, taken as those isotopes, over all directions, at a g of 2 and in a much greater field. It isn't one line's width, and where one nucleus gives most of it, ESR may see separate lines. In, Ga and Zn count as bonded to O within 2.65, 2.35 and 2.5 Å, and to H within 2.45, 2.2 and 2.25, and H to O within 1.3.", "film's_making": "The film is modelled by 6 cubic, periodic and stoichiometric cells of 156 atoms, with no surface and no hydrogen of their own. A learned potential cooled each from a melt, at 10 K/ps from 1,900 to 700 K, at no pressure. 2 more of this film's cells were dropped for beginning to crystallise. r²SCAN relaxed the cells to zero pressure, though a cube keeps a shear stress of about 1 GPa, and aged them: it put a vacancy (neutral, and +2) or a proton at each O, or a hydride beside each metal atom, relaxed, undid that and relaxed again, and kept any form that was over 0.04 eV lower with no O–O or metal–metal bond. A wider search can still find lower ones. A sputtered or ALD film isn't made so, and its structure may differ.", "known_errors": "Such a form is almost never the stable one, and many sites have none. Of about 2,100, 99% lay over the mean of the two neighbouring charges in HSE06, and a neutral H atom by 1.7 to 3.2 eV. In eight small radicals in r²SCAN, each element's largest principal values were on average within 3% of those of PySCF with all electrons. In another, whose spin lies in a p orbital of O, r²SCAN's isotropic part there was 50% too large, and HSE06's 4%. At a Zn with spin in its d shell, the core's term that is left out can exceed the isotropic coupling. In six defects' cells in r²SCAN, four k-points moved the largest isotropic coupling by at most 3%, though in three the gap closed, so a larger cell, which wasn't tried, might not hold the electron so. LAK's and HSE06's values are at r²SCAN's structure, and would differ at their own. No second code has repeated a film.", "lab_check": "Against the largest principal values at ten nuclei, of interstitial Zn in ZnSe, H in CaF₂, muonium in MgO and the radicals ZnH, GaO and InO, HSE06's median miss was 5%, with eight within 30%, which passes our bars of 15% and three quarters. r²SCAN's was 5%, and LAK's 6%. But the only Ga and In among them, in GaO and InO, were 46 and 68% too small in HSE06, 30 and 44% in r²SCAN, and 10 and 12% in LAK. We found no measured coupling of a vacancy, or in a film.", "series": "Hyperfine couplings: single H atoms in oxygen vacancies in amorphous In–Ga–Zn oxide (In:Ga:Zn = 1:1:4)", "cell": {"name": "cell 5, site 98", "atoms_with_no_defect": "In12 Ga12 Zn48 O84", "side_Å": 12.55, "film's_density_g/cm³": 5.7}, "charge": "0", "hydrogen_is": "H on metal", "metals_about_the_vacant_site_in_the_perfect_film": "InZn3", "atoms_within_4_Å_of_the_defect_or_described_below,_by_their_numbers_in_this_cell,_xyz_in_Å": "the vacant site: 1.41 -1.81 -0.11; H 155: 0.00 0.00 0.00; Zn 51: 0.56 -0.93 1.23; Zn 30: 0.53 -2.74 -1.20; Zn 46: 2.10 -0.61 -1.21; In 11: -1.47 0.42 -1.48; In 7: 2.43 -3.77 0.64; O 105: 1.04 -2.84 2.02; O 94: 0.87 0.19 -2.44; O 116: -0.89 -0.31 2.47; O 89: -1.02 -1.74 -1.75; O 131: 3.53 0.00 -0.14; O 75: 0.95 -4.54 -0.63; O 98: -2.45 1.54 0.18; O 149: 1.96 -0.03 2.42; O 141: 4.07 -2.78 1.42; O 125: 3.75 -3.78 -1.14; O 82: 3.53 -1.18 -2.54; O 150: 1.17 -3.08 -3.16; O 137: -1.15 2.54 -1.89; In 3: -2.73 0.63 2.00; Zn 68: 0.29 1.39 3.23; Ga 21: 3.62 0.41 1.65; Zn 29: 2.05 -1.75 3.44; Zn 57: 0.14 -1.26 -3.51; In 0: 3.30 -3.20 -3.11", "about_this_form": ["In r²SCAN this form's highest filled level lies over the conduction edge or within 0.3 eV of it, so in a larger cell the band may take its electrons."], "electrons": "one more than O²⁻, OH⁻, H⁻ and H₂ need", "spin's_spread": {"r²SCAN": 0.076, "LAK": 0.072, "HSE06": 0.067}, "atom_with_the_most_spin_in_its_sphere": {"r²SCAN": "Zn 30", "LAK": "Zn 30", "HSE06": "Zn 30"}, "nuclei,_which_are_any_H_and_the_atoms_with_the_most_spin_or_contact_density": [{"nucleus": "¹H of atom 155", "neighbours_(and_how_many_O_each_metal_has)": "Zn at 1.64 Å (3 O), In at 2.13 Å (6 O); nearest O at 2.60 and 2.65 Å", "spin_in_s,_p_and_d": {"r²SCAN": "0.037 0.000 0.000", "LAK": "0.035 0.000 0.000", "HSE06": "0.035 0.000 0.000"}, "isotropic_coupling_MHz": {"r²SCAN": 146, "LAK": 135, "HSE06": 134}, "principal_values_MHz": {"r²SCAN": [143, 145, 149], "LAK": [132, 134, 138], "HSE06": [130, 133, 137]}}, {"nucleus": "⁶⁷Zn of atom 30", "neighbours": "O at 1.93, 1.93 and 2.08 Å; nearest metal Zn at 2.64 Å", "from_the_defect_Å": 1.68, "in_the_perfect_film": "O at 1.92, 1.93, 1.95 and 2.08 Å; nearest metal Zn at 2.73 Å", "moved_from_there_Å": 0.27, "spin_in_s,_p_and_d": {"r²SCAN": "0.046 0.060 0.014", "LAK": "0.049 0.065 0.011", "HSE06": "0.050 0.062 0.013"}, "isotropic_coupling_MHz": {"r²SCAN": 210, "LAK": 213, "HSE06": 220}, "principal_values_MHz": {"r²SCAN": [196, 203, 232], "LAK": [198, 204, 236], "HSE06": [206, 211, 243]}}, {"nucleus": "⁶⁷Zn of atom 46", "neighbours": "O at 1.88, 1.92 and 2.03 Å; nearest metal Zn at 2.64 Å", "from_the_defect_Å": 1.77, "in_the_perfect_film": "O at 1.91, 1.93, 1.94 and 2.00 Å; nearest metal Zn at 3.01 Å", "moved_from_there_Å": 0.2, "spin_in_s,_p_and_d": {"r²SCAN": "0.028 0.045 0.016", "LAK": "0.028 0.048 0.014", "HSE06": "0.031 0.047 0.013"}, "isotropic_coupling_MHz": {"r²SCAN": 123, "LAK": 120, "HSE06": 131}, "principal_values_MHz": {"r²SCAN": [112, 116, 142], "LAK": [108, 113, 140], "HSE06": [120, 124, 150]}}, {"nucleus": "¹⁷O of atom 75", "neighbours_(and_how_many_O_each_metal_has)": "Zn at 1.93 Å (3 O), Zn at 2.04 Å (4 O), Zn at 2.06 Å (5 O), In at 2.09 Å (5 O)", "from_the_defect_Å": 2.81, "in_the_perfect_film": "Zn at 1.93 Å (4 O), Zn at 1.99 Å (4 O), Zn at 2.01 Å (5 O), In at 2.12 Å (6 O)", "moved_from_there_Å": 0.08, "spin_in_s,_p_and_d": {"r²SCAN": "0.005 0.053 0.000", "LAK": "0.005 0.054 0.000", "HSE06": "0.005 0.052 0.000"}, "isotropic_coupling_MHz": {"r²SCAN": -40.8, "LAK": -41.3, "HSE06": -41.0}, "principal_values_MHz": {"r²SCAN": [-30.0, -30.1, -62.2], "LAK": [-31.0, -31.4, -61.6], "HSE06": [-30.2, -30.4, -62.5]}}, {"nucleus": "¹⁷O of atom 89", "neighbours_(and_how_many_O_each_metal_has)": "Zn at 1.91 Å (4 O), Zn at 1.93 Å (3 O), Zn at 2.16 Å (4 O), In at 2.22 Å (6 O)", "from_the_defect_Å": 2.67, "in_the_perfect_film": "Zn at 1.93 Å (4 O), Zn at 1.95 Å (4 O), Zn at 2.14 Å (4 O), In at 2.18 Å (6 O)", "moved_from_there_Å": 0.13, "spin_in_s,_p_and_d": {"r²SCAN": "0.001 0.042 0.000", "LAK": "0.002 0.043 0.000", "HSE06": "0.001 0.040 0.000"}, "isotropic_coupling_MHz": {"r²SCAN": -11.8, "LAK": -15.6, "HSE06": -9.6}, "principal_values_MHz": {"r²SCAN": [-3.2, -3.4, -28.8], "LAK": [-7.4, -7.7, -31.6], "HSE06": [-1.0, -1.3, -26.4]}}, {"nucleus": "⁶⁷Zn of atom 51", "neighbours": "O at 2.01, 2.05 and 2.13 Å; H at 1.64 Å; nearest metal Zn at 2.79 Å", "from_the_defect_Å": 1.64, "in_the_perfect_film": "O at 1.87, 1.92, 2.06 and 2.11 Å; nearest metal Zn at 2.64 Å", "moved_from_there_Å": 0.36, "spin_in_s,_p_and_d": {"r²SCAN": "-0.005 0.006 0.019", "LAK": "-0.007 0.005 0.019", "HSE06": "-0.004 0.008 0.016"}, "isotropic_coupling_MHz": {"r²SCAN": -21.7, "LAK": -29.6, "HSE06": -18.8}, "principal_values_MHz": {"r²SCAN": [-15.7, -22.3, -27.2], "LAK": [-23.4, -30.6, -34.9], "HSE06": [-12.6, -19.8, -23.9]}}, {"nucleus": "¹¹⁵In of atom 11", "neighbours": "O at 2.17, 2.19, 2.22, 2.22, 2.35 and 2.54 Å; H at 2.13 Å; nearest metal Zn at 3.09 Å", "from_the_defect_Å": 2.12, "in_the_perfect_film": "O at 2.10, 2.16, 2.18, 2.20, 2.29 and 2.46 Å; nearest metal Zn at 3.05 Å", "moved_from_there_Å": 0.18, "spin_in_s,_p_and_d": {"r²SCAN": "0.004 0.007 0.004", "LAK": "0.004 0.007 0.003", "HSE06": "0.004 0.007 0.003"}, "isotropic_coupling_MHz": {"r²SCAN": 118, "LAK": 99, "HSE06": 119}, "principal_values_MHz": {"r²SCAN": [108, 109, 138], "LAK": [89, 90, 119], "HSE06": [109, 110, 139]}}], "ESR_pattern's_standard_deviation_mT": {"whole": {"r²SCAN": 14.7, "LAK": 11.3, "HSE06": 15.1}, "without_the_nucleus_that_adds_most": {"r²SCAN": 8.2, "LAK": 4.7, "HSE06": 8.7}}, "run_times": ["r²SCAN single point with spin, and hyperfine couplings, in VASP (156 atoms): 1,916 s on 16 vCPUs (AMD EPYC).", "LAK single point with spin, and hyperfine couplings, in VASP (156 atoms): 1,786 s on 16 vCPUs (AMD EPYC).", "HSE06 single point with spin, and hyperfine couplings, in VASP (156 atoms): 3,658 s on 32 vCPUs (Intel Xeon)."]}